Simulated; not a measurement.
{"formula": "Ba3CaIr2O9", "space_group": "P-3m1", "property": "surface energy and work function", "of": {"face": "(1 0 -1 0)", "terminations": ["half a plane of BaCaO, with 2 O at 0.90 Å beneath it as cut", "half a plane of BaCaO, with 2 O at 0.90 Å beneath it as cut"]}, "method": {"name": "r²SCAN on a slab", "program": "dft", "known_error": "In our r²SCAN tests on four faces of Fe and Ni, work functions were 0.25 to 1.0 eV too low, and Fe's mean surface energy matched measurement; other magnets' are untested."}, "notes": ["The slab was started in the crystal's magnetic order, and no other was tried at the face.", "The surface stress is rough: in our test on one face of a metal, it went from 0.8 to 1.9 N/m with the mesh and the thickness.", "The moments are sizes, for each element's outermost atoms, however deep those lie. Each is within a sphere whose radius is about 0.4 of its atom's shortest bond, so a change in that bond at the face changes the value by that alone.", "The cut leaves half of one plane on each side, and a face that ends in a whole plane can have very different values.", "The cut breaks 24.0 Ba–O (2.88 to 2.93 Å), 7.2 Ca–O (2.24 Å) and 2.4 Ir–O (2.03 Å) bonds per nm², for the two new faces together.", "The slab's two sides end in the same planes, but their atoms may lie differently, so its energy and stress are their means, and any pair of numbers has one for each.", "The slab is bare and stoichiometric. A learned potential (PET-OMat) chose its cut and starting positions, from which r²SCAN relaxed it, with its middle held. A reconstruction may have been missed, and no other thickness was tried.", "The values leave out spin–orbit coupling.", "The remaining notes are on the crystal's structure and ground state.", "Without a U, r²SCAN can turn an insulating oxide or halide with moments into a metal.", "The magnetic orders were compared without spin–orbit coupling, which is strong on Ir, and can change which is lowest.", "r²SCAN can give a metal moments that are too large, or that the real one lacks, and can choose the wrong order."], "caution": "Some of these results are doubtful; see the notes after them.", "structure": {"cell": {"a": 5.826, "c": 7.165}, "sites": [["Ba", "1a", 0, 0, 0], ["Ba", "2d", "1/3", "2/3", 0.3349], ["Ca", "1b", 0, 0, 0.5], ["Ir", "2d", "1/3", "2/3", 0.8416], ["O", "3e", 0.5, 0, 0], ["O", "6i", 0.1787, 0.8213, 0.6861]], "relaxed_in": "r²SCAN", "starting_structure": "a calculated one from the Materials Project", "slab": {"atoms": 90, "thickness_A": 15.1, "surface_cell": {"a": 5.83, "b": 14.33, "gamma": 90.0}}}, "values": {"mean_surface_energy_J_per_m2": 1.28, "work_function_eV": [2.58, 2.46], "mean_tensile_surface_stress_averaged_over_directions_N_per_m": 0.8, "outer_atoms_move_out_from_slab_middle_A": [{"Ba": -0.27, "Ca": -0.12, "O": -0.24}, {"Ba": -0.23, "Ca": -0.17, "O": -0.23}], "moment_within_spheres_of_topmost_atoms_μB": [{"Ir": 0.78}, {"Ir": {"least": 0.56, "greatest": 0.96}}], "their_moment_within_spheres_in_the_crystal_μB": [{"Ir": 0.8}, {"Ir": 0.8}]}, "ground_state": {"method": "r²SCAN", "program": "dft", "energy_above_hull_meV_per_atom": 2, "magnetic_order": "antiferromagnetic", "kind_of_order_is_decided_in_this_method": false}, "notes_on_the_results": {"notes": ["Those differ slightly, which adds to the error of any difference between the runs, and can by itself fail a check.", "Another cut of this face gives 1.46 J/m², as the mean of its two sides.", "Another cut of this face gives 1.37 J/m², as the mean of its two sides.", "Another cut of this face gives 1.54 J/m².", "The remaining notes are on the crystal's structure and ground state.", "The magnetic order is undecided, since the lowest states are too close to rank with confidence.", "The Ir ions lie on a symmetry axis and, by a rough count from the net moment, may have their d level partly filled, and no run started from a Jahn–Teller distortion that alternates from ion to ion. So r²SCAN could have missed a gap that needs such a distortion, or an order of the orbitals or charges.", "Spin–orbit coupling takes the ground state's density of states at the Fermi level from 0.16 to 0.21 per eV per atom.", "By the formula's charges, its Ir has four 5d electrons, and in an octahedron spin–orbit coupling usually leaves such an ion with no moment (J = 0). So the real crystal may well have no moments on Ir, and no order of them. In our tests K₂OsBr₆ and Ba₂YIrO₆ kept their moments even with the coupling, though both are really non-magnetic (Warzanowski et al., doi:10.1103/PhysRevB.108.125120, 2023; and Hammerath et al., arXiv:1707.06027, 2017)."]}, "run_times": {"this_property": ["The learned potential PET-OMat, first guess at the structure, which DFT may not use (30 atoms): 12 s on 4 vCPUs (AMD EPYC).", "The learned potential PET-OMat, screening and relaxations of candidate slabs, 4 runs: from 87 s (at most 96 atoms, 1 face) to 7.6 min (at most 164 atoms, 6 faces) on 16 vCPUs, summing to 16 min.", "r²SCAN relaxation in a fixed cell (120 atoms, 14 k-points, spin-polarised, cell with vacuum, 9 steps): 9.3 min on 32 vCPUs (Intel Xeon).", "r²SCAN relaxation in a fixed cell, 5 runs (spin-polarised, cell with vacuum): from 3.7 min (60 atoms, 28 k-points, 6 steps) to 16 min (90 atoms, 21 k-points, 9 steps) on 16 vCPUs, summing to 45 min.", "r²SCAN single point, 10 runs (spin-polarised): from 21 s (30 atoms, 500 k-points) to 15 min (90 atoms, 40 k-points, cell with vacuum) on 16 vCPUs, summing to 58 min.", "r²SCAN relaxation in a fixed cell (30 atoms, 49 k-points, spin-polarised, cell with vacuum, 6 steps): 7.7 min on 16 vCPUs (Intel Xeon).", "r²SCAN single point (30 atoms, 100 k-points, spin-polarised, cell with vacuum): 6.9 min on 16 vCPUs (AMD EPYC).", "Together these used 41 vCPU-hours.", "These runs were for 7 cuts of its faces together."]}}